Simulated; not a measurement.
{"formula": "BaMgF4", "space_group": "Cmc2_1", "property": "point defect", "of": {"defect": "Fe on Mg's site"}, "method": {"name": "r²SCAN supercell at one k-point, searched from several starting structures in PBEsol, relaxed in VASP, given its energies by single points in our DFT code, corrected for its size, and set against HSE06's band edges", "program": "VASP 6.6.1 for the supercells' structures, with our DFT code for their energies, our DFT code for the band edges and the permittivity, and pydefect 0.10.1 for the correction", "known_error": "Twenty-nine levels of Ti to Cu, nearly all in tetrahedral semiconductors, were 0.2 eV from measured ones on average, but both in gaps of over 3.5 eV were 0.8 too high; formation energies were 0.5 eV off for Schottky and Frenkel pairs, nearly all in halides, and a like calculation of neutral oxygen vacancies was 0.8 eV off. All those tests but the oxygen vacancies' had VASP's energies for the supercells, and not our DFT code's. The cells weren't relaxed again in our DFT code, which would usually change the energies only slightly. A capture's relaxation and emission peak are more sensitive to that."}, "notes": ["Charges from +4 to −4 were calculated, in a supercell of 48 atoms whose images lie 9.5 Å apart. There, at one mean-value k-point, away from Γ, VASP relaxed 54 defect structures with PBEsol, and then, with r²SCAN, the best at each charge that the defect held. A relaxation stops, often at its first step in the second functional, once it is predicted to gain under 4 meV more in the first or 8 meV in the second, and that gain is counted. One that runs out of steps may have up to 50 meV left. The size correction (after Kumagai and Oba) uses a static permittivity of 8.0 to 15.4 by axis.", "The remaining notes are on the crystal's structure and ground state.", "The gap of a halide in r²SCAN is typically 25 to 35% too narrow, by our tests."], "caution": "Some of these results are doubtful; see the notes after them.", "structure": {"cell": {"a": 4.124, "b": 14.477, "c": 5.819}, "sites": [["Ba", "4a", 0, 0.148, 0], ["Mg", "4a", 0, 0.4141, 0.0366], ["F", "4a", 0, 0.079, 0.5453], ["F", "4a", 0, 0.3039, 0.2337], ["F", "4a", 0, 0.333, 0.772], ["F", "4a", 0, 0.4753, 0.3462]], "relaxed_in": "r²SCAN", "starting_structure": "a measured one from the Crystallography Open Database"}, "values": {"host_band_gap_eV": 9.31, "stable_charges": [3, 2, 1, 0, -1, -3], "transition_levels": [{"charges": "+3/+2", "above_valence_band_eV": 0.64, "below_conduction_band_eV": 8.68}, {"charges": "+2/+1", "above_valence_band_eV": 1.38, "below_conduction_band_eV": 7.94}, {"charges": "+1/0", "above_valence_band_eV": 5.09, "below_conduction_band_eV": 4.22}, {"charges": "0/-1", "above_valence_band_eV": 8.15, "below_conduction_band_eV": 1.17}, {"charges": "-1/-3", "above_valence_band_eV": 8.64, "below_conduction_band_eV": 0.68}], "formation_energy_with_fermi_level_at_valence_band_top_eV": {"+3": -6.91, "+2": -6.28, "+1": -4.9, "0": 0.19, "-1": 8.34, "-2": 17.23, "-3": 25.61}, "formation_energy_with_fermi_level_in_mid_gap_eV": -0.25, "growth_for_these_energies": {"favours_the_defect": "most", "chemical_potentials_from_elements_at_0_K_eV": {"Fe": 0.0, "Mg": -4.25}, "in_equilibrium_with": ["elemental Fe", "solid BaF₂ from the Materials Project", "solid Ba₂Mg₃F₁₀ from the Materials Project", "solid BaFe₂F₇ from OQMD"]}, "unpaired_electrons": {"+3": 3, "+2": 4, "+1": 5, "0": 4, "-1": 3, "-3": 3}, "capture_of_a_carrier": {"charge_before": 0, "captures": "hole", "zero_phonon_line_eV": 5.09, "relaxation_energy_eV": 1.87, "mean_phonon_energy_meV": 50, "huang_rhys_factor": null, "classical_barrier_to_nonradiative_capture_eV": null, "emission_peak_if_radiative_eV": 3.22, "emission_width_at_300_K_eV": 0.83}}, "ground_state": {"method": "r²SCAN", "program": "our DFT code", "energy_above_hull_meV_per_atom": 4, "magnetic_order": "none"}, "notes_on_the_results": {"notes": ["Aligned by the mean electrostatic potential, HSE06's valence-band top lies 1.07 eV below r²SCAN's, and its conduction-band bottom 0.29 eV above r²SCAN's, whose gap is 7.95 eV with the supercell's settings. Unless it is said below, a deep level stays put while those edges move, so its depth changes by that edge's shift.", "The formation energies and levels are from single points in our DFT code with r²SCAN, at the same k-point, on the structures that VASP relaxed: the perfect cell's and the defect's at charges of +4, +3, +2, +1, 0, −1, −2, −3 and −4. The elements' energies are our DFT code's too, as the chemical potentials are. The structures, the spins, the orbitals that decide which states count and the relaxation that follows a capture are VASP's. So are r²SCAN's own gap and band edges above, and the energy by which the perfect crystal traps a carrier, which therefore compares only roughly with the energies here.", "The level (−1/−3) takes more than one electron at once (negative U), and there the charge −2 lies 0.26 eV higher.", "At a charge of 0, with four unpaired electrons and 94% of the atoms' spin on one Fe, it has 6 F at 1.98 to 2.16 Å, where Mg had 6 F at 1.94 to 2.07 Å. At a charge of −1, with three unpaired electrons and 96% of the atoms' spin on one Fe, it has 5 F at 2.04 to 2.47 Å, where Mg had 6 F at 1.94 to 2.07 Å (of which 1 F is now 2.50 Å away), and lies 0.4 Å off the site. At a charge of +1, with five unpaired electrons and 87% of the atoms' spin on one Fe, it has 6 F at 1.89 to 1.98 Å, where Mg had 6 F at 1.94 to 2.07 Å. At a charge of +2, with four unpaired electrons and 87% of the atoms' spin on one Fe, it has 6 F at 1.76 to 1.95 Å, where Mg had 6 F at 1.94 to 2.07 Å. At a charge of −3, with three unpaired electrons and 96% of the atoms' spin on one Fe, it has 4 F at 2.17 to 2.41 Å, where Mg had 6 F at 1.94 to 2.07 Å (of which 2 F are now 3.51 to 3.59 Å away), and lies 1.1 Å off the site, and one F atom has moved 2.7 Å off its site.", "These energies put the crystal 4 meV per atom above its competing phases of other formulas, which is within the functional's error, so it is taken as level with them, which narrows the chemical potentials' range or fixes them.", "At a charge of 0 the defect can capture a hole from the valence-band top, which frees 5.09 eV. The atoms then move, by 4.0 amu^½ Å in mass-weighted distance, and give 1.87 eV to phonons, so the emission peaks at 3.22 eV. Of that relaxation, 0.79 eV is the correction for the cell's size, mostly for the ions' polarisation beyond it. The motion and its forces are only those within the cell. By the forces that set off that motion, the phonons' mean energy is 50 meV. That makes the band 0.72 eV wide at half its height in the cold, and 0.83 eV at 300 K. The classical barrier to capture and the Huang–Rhys factor are too sensitive to the small forces that were left on the initial structure to be given. Any error in HSE06's gap passes into these energies. Stiff modes rule the phonons' mean energy, so a Huang–Rhys factor made from it would be a lower bound. This isn't the light of a transition within Fe's own d or f shells, which wasn't calculated. The hole is taken from its band's edge, though by this method it first traps itself in this crystal, by 1.96 eV, which would lower the zero-phonon line by as much. In our tests in GaN, this method's emission peaks were 0.15 to 0.9 eV too low.", "At a charge of +2, −3 and −4 at least one starting structure didn't settle, or rearranged the whole cell, and is left out. Where Fe has a partly filled d or f shell, its levels are less sure, since r²SCAN misplaces such a shell.", "Where this defect's charge is −2, −3 or −4, an atom has left its site, or a carrier lies some way off, so the defect has no clear centre. The size correction's point charge is then put at whichever of several places, among the defect's parts, makes the correction largest. One point charge describes so extended a defect only roughly, so those energies and their levels are less sure.", "With the Fermi level at the valence-band top, the formation energy is −5.36 eV at a charge of +4 and 36.16 eV at −4. By these runs those charges are never stable, and in a larger cell the defect may not keep them.", "F₂ is taken as no richer than at 1000 K and 1 bar, and all else is at 0 K. With the Fermi level less than 4.90 eV above the valence-band top, or less than 0.98 eV below the conduction-band bottom, its energy is below zero, so it would form until it had pushed the Fermi level back.", "The size correction reaches 1.9 eV, so the energy at a charge of +3 and −3 is less sure. The level (+3/+2) lies inside r²SCAN's own valence band, and would leave the gap if it moved with that edge to HSE06's. By this method, the last hole at a charge of +3 and +2 is bound hardly more deeply, if at all, than one that traps itself in the perfect crystal, which gains 1.96 eV with its self-interaction avoided. So it may belong or pass to the host, and those charges may not be stable. Its structure at a charge of +3 isn't described here, and may differ by bonds that are broken or made. An electron that might trap itself beside it wasn't sought. Only the nearest neighbours are listed, so longer bonds may be left out. HSE06 often makes so wide a gap too narrow, by a few tenths of an eV or, in the widest, by over 2 eV, so levels may lie further from one edge or both than is given, and one just inside the true gap may be missed. The edges' error also passes into the formation energies of charged states, and of those with a shallow or localised carrier."]}, "run_times": {"this_property": ["Our DFT code, r²SCAN single point, 11 runs: from 9 s (12 atoms, 48 k-points) to 52 s (48 atoms, 1 k-point, spin-polarised, charged cell) on 4 vCPUs, summing to 5.5 min.", "Our DFT code, HSE06 single point with band energies (12 atoms, 36 k-points, bands at 3 k-points): 46 s on 16 vCPUs (AMD EPYC).", "Our DFT code, r²SCAN single point with band energies (12 atoms, 135 k-points, bands at 4 k-points): 18 s on 4 vCPUs (AMD EPYC).", "Our DFT code, r²SCAN DFPT Γ-point phonons, permittivity and Born charges with their ground state (12 atoms, 48 k-points, further k-points of its own for the field's response): 18 s on 16 vCPUs (AMD EPYC).", "pydefect, finite-size charge corrections, 61 runs: 2 to 3 s each on 4 vCPUs, summing to 2.4 min.", "Its runs, timed or not, include those on the perfect crystal, and any on an element, but not those behind its hull of competing phases."]}}